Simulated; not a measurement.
{"formula": "Li2CuF4", "space_group": "P4_122", "property": "band gap", "method": {"name": "HSE06, without phonons or spin–orbit coupling", "program": "dft", "known_error": "In our tests on 44 magnetic insulators of 3d metals, HSE06 missed the measured gap, mostly an edge of absorption, by 0.7 eV on average, and was usually too wide."}, "notes": ["Whether the gap is direct is judged in the zone of the magnetic cell, which is twice as large as the crystal's primitive cell and folds its bands.", "Excitations within a partly filled d shell can absorb light far below this gap.", "The remaining notes are on the crystal's structure and ground state.", "r²SCAN can choose the wrong magnetic order, or give one to a crystal that really has none."], "values": {"band_gap_eV": 5.03, "gap_type": "indirect, but nearly direct", "least_direct_gap_eV": 5.05, "sizes_of_the_largest_moments_within_atomic_spheres_μB": {"Cu": 0.82}}, "structure": {"cell": {"a": 5.691, "c": 8.89}, "sites": [["Li", "4a", 0, 0.2357, 0], ["Li", "4c", 0.2551, 0.2551, 0.375], ["Cu", "4b", 0.5, 0.2361, 0], ["F", "8d", 0.0073, 0.2546, 0.7587], ["F", "8d", 0.2561, 0.4701, 0.0058]], "relaxed_in": "r²SCAN", "starting_structure": "a calculated one from the Alexandria database"}, "ground_state": {"method": "r²SCAN", "program": "dft", "energy_above_hull_meV_per_atom": 8, "band_gap_eV": 1.63, "magnetic_order": "antiferromagnetic"}, "run_times": {"this_property": ["HSE06 single point with band energies (56 atoms, 3×3×3 k-mesh, bands at 5 k-points, spin-polarised): 3.6 min on 32 vCPUs (Intel Xeon)."]}}